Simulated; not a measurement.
{"formula": "W3Te4Se2", "space_group": "P3m1", "property": "phonon spectrum", "method": {"name": "harmonic phonons by finite displacements in r²SCAN+rVV10", "program": "Our DFT code for the forces and phonopy 4.13 for the interpolation, with our own scripts for the force constants and sums", "known_error": "In our tests of r²SCAN, 11 of 136 crystals with a measured structure had an imaginary mode, and in 7 crystals whose lowest mode was at 20i to 73i cm⁻¹, VASP's lay within 9 cm⁻¹ of it."}, "notes": ["The force constants are from frozen waves at 4 distinct wavevectors, on a superlattice that is at least 6 Å across.", "The LO–TO splitting is from Born charges and ε∞ found by perturbation theory in our DFT code with r²SCAN.", "The zone's boundary is listed only where a wave doubles the cell.", "The dispersion's lines are in the reciprocal axes of the conventional cell, and run from Γ up to the wave that doubles the primitive cell. A point with * is interpolated, which is least sure for the lowest branches, and can make a real mode imaginary. At ζ = 0 the longitudinal modes have their shift for that direction. On a superlattice under 10 Å across, a low mode with * can be off by half or more, as one was in our test of HfVGe.", "A negative frequency is an imaginary one.", "The values leave out spin–orbit coupling.", "The remaining notes are on the crystal's structure and ground state.", "The ground state's two gaps alone don't show whether spin–orbit coupling has inverted the bands.", "With spin–orbit coupling a gap in r²SCAN+rVV10 is usually too narrow, unless the bands are inverted, so it needn't be nearer the real one than the gap without."], "caution": "Some of these results are doubtful; see the notes after them.", "values": {"has_imaginary_modes": true, "most_imaginary_frequency_cm-1": -8, "most_imaginary_at": "A", "highest_frequency_cm-1": 293, "optical_frequencies_at_gamma_cm-1": [6, 6, 19, 19, 26, 30, 124, 124, 125, 125, 166, 166, 182, 184, 202, 202, 202, 202, 233, 233, 248, 249, 251, 293], "frequencies_at_zone_boundary_cm-1": {"A": [-8, -8, 11, 11, 14, 17, 18, 18, 32, 124, 124, 125, 125, 166, 166, 182, 184, 202, 202, 202, 202, 233, 233, 248, 250, 250, 293], "M": [76, 76, 78, 78, 90, 107, 110, 112, 127, 142, 143, 162, 165, 179, 180, 181, 197, 200, 200, 210, 212, 213, 222, 222, 222, 236, 252], "L": [76, 76, 78, 78, 90, 107, 109, 112, 127, 142, 143, 162, 165, 179, 180, 181, 197, 200, 200, 210, 212, 213, 222, 222, 222, 236, 252]}, "dispersion_cm-1": {"(ζ, 0, 0)": {"ζ = 0": [0, 0, 0, 6, 6, 19, 19, 26, 30, 124, 124, 125, 125, 166, 166, 182, 184, 202, 202, 202, 206, 233, 233, 248, 249, 251, 293], "ζ = 1/4*": [53, 56, 62, 65, 68, 69, 75, 76, 92, 133, 135, 153, 155, 168, 169, 173, 186, 201, 201, 215, 216, 216, 228, 234, 234, 255, 266], "ζ = 1/2": [76, 76, 78, 78, 90, 107, 110, 112, 127, 142, 143, 162, 165, 179, 180, 181, 197, 200, 200, 210, 212, 213, 222, 222, 222, 236, 252]}, "(ζ, ζ, 0)": {"ζ = 0": [0, 0, 0, 6, 6, 19, 19, 26, 30, 124, 124, 125, 125, 166, 166, 182, 184, 202, 202, 202, 206, 233, 233, 248, 249, 251, 293], "ζ = 1/3*": [74, 75, 106, 107, 111, 112, 113, 126, 127, 155, 155, 162, 163, 165, 166, 190, 190, 194, 201, 201, 216, 216, 217, 217, 222, 229, 253], "ζ = 1/2": [76, 76, 78, 78, 90, 107, 110, 112, 127, 142, 143, 162, 165, 179, 180, 181, 197, 200, 200, 210, 212, 213, 222, 222, 222, 236, 252]}, "(0, 0, ζ)": {"ζ = 0": [0, 0, 0, 6, 6, 19, 19, 26, 30, 124, 124, 125, 125, 166, 166, 182, 184, 202, 202, 202, 202, 233, 233, 248, 250, 251, 293], "ζ = 1/4*": [-6, -6, 8, 9, 9, 18, 18, 22, 31, 124, 124, 125, 125, 166, 166, 182, 184, 202, 202, 202, 202, 233, 233, 248, 250, 251, 293], "ζ = 1/2": [-8, -8, 11, 11, 14, 17, 18, 18, 32, 124, 124, 125, 125, 166, 166, 182, 184, 202, 202, 202, 202, 233, 233, 248, 250, 250, 293]}}, "density_of_states": {"bin_width_cm-1": 20, "percent_of_modes": [0, 2, 4, 11, 8, 7, 5, 7, 14, 7, 17, 11, 6, 1, 0], "percent_imaginary": "<0.1"}, "mean_frequency_cm-1": null, "zero_point_energy_meV_per_atom": null, "vibrational_entropy_J_per_K_mol_atoms": null, "isochoric_heat_capacity_J_per_K_mol_atoms": null}, "structure": {"cell": {"a": 3.451, "c": 21.485}, "sites": [["W", "1a", 0, 0, 0], ["W", "1a", 0, 0, 0.348], ["W", "1b", "1/3", "2/3", 0.6652], ["Te", "1a", 0, 0, 0.5798], ["Te", "1a", 0, 0, 0.7506], ["Te", "1b", "1/3", "2/3", 0.0853], ["Te", "1b", "1/3", "2/3", 0.9146], ["Se", "1b", "1/3", "2/3", 0.2729], ["Se", "1b", "1/3", "2/3", 0.4232]], "relaxed_in": "r²SCAN+rVV10", "starting_structure": "a calculated one from the Alexandria database"}, "ground_state": {"method": "r²SCAN+rVV10", "program": "our DFT code", "energy_above_hull_meV_per_atom": 61, "magnetic_order": "none"}, "notes_on_the_results": {"notes": ["There are imaginary modes at 1 of the 4 wavevectors that were calculated. The lowest calculated mode is 8i cm⁻¹ at A. It has 46% of its kinetic energy on W, 37% on Te and 17% on Se, and moves the atoms mostly perpendicular to c. So the crystal would probably distort at 0 K, unless zero-point motion prevents it. Heat can make such a structure stable, which harmonic phonons can't show.", "The optical frequencies at Γ are without the shift of the longitudinal modes, which takes none above the highest.", "The sums over the modes don't count as values, since they need every mode to be real. With every imaginary mode taken as a real one of the same size, the sums over the zone give a mean frequency of 158 cm⁻¹, a zero-point energy of 29.4 meV per atom, and at 298 K an entropy of 35.1 and a heat capacity of 23.6 J/(K·mol of atoms).", "The remaining notes are on the crystal's structure and ground state.", "In r²SCAN+rVV10, a gap as narrow as this crystal's is often half the real one, or less."]}, "run_times": {"this_property": ["Our DFT code, r²SCAN+rVV10 single point (9 atoms, 288 k-points): 28 s on 4 vCPUs (AMD EPYC).", "Our DFT code, r²SCAN+rVV10 single point, 63 runs: from 20 s (9 atoms, 288 k-points) to 62 s (18 atoms, 144 k-points) on 16 vCPUs (AMD EPYC), summing to 38 min.", "Our DFT code, r²SCAN DFPT permittivity and Born charges with their ground state (9 atoms, 225 k-points, further k-points of its own for the field's response): 70 s on 16 vCPUs (AMD EPYC).", "phonopy, phonon spectrum and thermal properties from given force constants (9 atoms): 3 s on 4 vCPUs (AMD EPYC).", "phonopy, phonon density of states from given force constants (9 atoms): 2 s on 4 vCPUs (AMD EPYC).", "phonopy, phonon dispersion from given force constants (9 atoms): 2 s on 4 vCPUs (AMD EPYC).", "Together these used 10 vCPU-hours."]}}